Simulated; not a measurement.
{"formula": "Ba2Mg2Zn3", "space_group": "C2/m", "property": "relaxed structure and formation energy", "method": {"name": "r²SCAN", "program": "dft", "known_error": "On alloys and other crystals with few anions or none in our tests, it missed measured formation enthalpies by 0.05 eV per atom and volumes by 1.5% on average. Its competing phases and elements may have used any of our builds. Put on one zero, their energies agreed within 0.13 meV per atom in nine of ten, but about one magnetic run in fifty ended in another state."}, "notes": ["A learned potential took the relaxation's first steps, and DFT finished it. No distortion of lower symmetry was looked for, except any that an order of spins or orbitals brings, so the crystal may be unstable against one.", "The hull is built from a list of measured and predicted phases of these elements, in the same method. Most of those were relaxed by a learned potential and then loosely by DFT, which in a few left the potential's cell as it was.", "The states at the Fermi level are averaged over about 0.1 eV.", "A label such as Zn1 counts that element's sites, in the structure's order.", "The formation energy is relative to bcc Ba, hcp Mg and hcp Zn.", "Our list of phases has no other structure of this formula, so none was compared."], "values": {"formation_energy_eV_per_atom": -0.109, "energy_above_hull_meV_per_atom": 72, "cohesive_energy_eV_per_atom": 1.81, "band_gap_eV": 0.0, "states_at_fermi_level_per_eV_per_atom": 0.63, "unenhanced_sommerfeld_coefficient_mJ_per_K2_per_mol_of_atoms": 1.48, "density_g_per_cm3": 4.67, "volume_Å3_per_atom": 26.37, "magnetic_order": "none", "dimensions_of_bonding": 3, "is_polar": false, "nearest_neighbours_Å": {"Zn–Zn": 2.56, "Mg–Zn": 2.92, "Ba–Zn": 3.4}, "neighbours": {"Ba": "5 Zn (2 at 3.40, 2 at 3.42 and 1 at 3.54 Å), 3 Ba (2 at 3.56 and 1 at 3.81 Å) and 5 Mg at 3.59 to 3.84 Å", "Mg": "5 Zn (2 at 2.92, 1 at 2.98 and 2 at 3.00 Å), 3 Mg (1 at 3.50 and 2 at 3.72 Å) and 5 Ba at 3.59 to 3.84 Å", "Zn1": "2 Zn at 2.56 Å (180° apart), 4 Mg at 3.00 Å and 2 Ba at 3.54 Å", "Zn2": "2 Zn at 2.56 and 2.89 Å, 3 Mg (2 at 2.92 and 1 at 2.98 Å) and 4 Ba (2 at 3.40 and 2 at 3.42 Å)"}, "lowest_mixture_of_other_formulas": [{"formula": "BaMg2", "space_group": "P6_3/mmc", "share_of_atoms": 0.429, "formation_energy_eV_per_atom": -0.097, "structure_is_from": "the Materials Project"}, {"formula": "BaZn5", "space_group": "Cmcm", "share_of_atoms": 0.367, "formation_energy_eV_per_atom": -0.26, "structure_is_from": "the Materials Project"}, {"formula": "Ba2Zn3", "space_group": "Immm", "share_of_atoms": 0.204, "formation_energy_eV_per_atom": -0.215, "structure_is_from": "Alexandria"}], "energy_above_that_mixture_meV_per_atom": 72}, "structure": {"cell": {"a": 12.607, "b": 4.862, "c": 7.45, "beta": 126.05}, "sites": [["Ba", "4i", 0.3356, 0, 0.2144], ["Mg", "4i", 0.3602, 0, 0.7243], ["Zn", "2a", 0, 0, 0], ["Zn", "4i", 0.0686, 0, 0.3986]], "relaxed_in": "r²SCAN", "before_relaxation": {"source": "a calculated one from the Alexandria database", "space_group": "C2/m", "cell": {"a": 12.508, "b": 4.889, "c": 7.475, "beta": 123.03}, "sites": [["Ba", "4i", 0.3416, 0, 0.218], ["Mg", "4i", 0.3535, 0, 0.7187], ["Zn", "2a", 0, 0, 0], ["Zn", "4i", 0.072, 0, 0.4032]]}}, "notes_on_the_results": {"notes": ["No lower state came from starting with parallel or opposed spins."]}, "run_times": {"relaxation_and_ground_state": ["The learned potential PET-MAD, first guess at the structure, which DFT may not use (7 atoms): 14 s on 4 vCPUs (Intel Xeon).", "r²SCAN single point, 8 runs (7 atoms): from 10 s (196 k-points, light settings) to 28 s (192 k-points, spin-polarised, light settings) on 4 vCPUs (AMD EPYC), summing to 2.4 min.", "r²SCAN single point, 5 runs: from 8 s (7 atoms, 480 k-points) to 19 s (14 atoms, 96 k-points, spin-polarised, light settings) on 16 vCPUs (AMD EPYC), summing to 59 s.", "r²SCAN relaxation (7 atoms, 240 k-points, 6 steps): 14 s on 16 vCPUs (AMD EPYC).", "r²SCAN single point with band energies (7 atoms, 256 k-points, bands at 362 k-points): 11 s on 16 vCPUs (AMD EPYC).", "Together these used 33 vCPU-minutes."]}}